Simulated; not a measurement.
{"formula": "TmZn", "space_group": "Pm-3m", "property": "relaxed structure and ground state", "method": {"name": "r²SCAN", "program": "our DFT code", "in_general": "The crystal is relaxed with density functional theory in our DFT code, a plane-wave PAW code, using r²SCAN, a meta-GGA functional, with spin. DFT starts from a learned potential's guess (PET-MAD or PET-OMat) where that lies near the starting structure, and from the starting structure too where the guess goes far. A few collinear magnetic orders are tried wherever a moment survives, and the relaxation keeps the starting symmetry unless such an order lowers it. All this is at 0 K, for perfectly ordered crystals, without zero-point energy, spin–orbit coupling, a Hubbard U or long-range dispersion forces.", "caveats": ["Holding 4f in the core leaves false steps in formation energy. Beyond La's own error against measurement, our sesquioxides in plain r²SCAN are bound too weakly by 0.4 eV for each Pr, 0.25 for Nd and 0.1 for Sm, and too strongly by up to 0.1 for Tb to Er and 0.2 for Tm.", "The steps are smaller in alloys. The energy above competing phases mostly cancels these steps. A frozen 4f shell overstates the lanthanides' contraction. In our r²SCAN tests against measured cells, insulators' volumes were typically 2% too large with Pr or Nd and 1 to 2% too small with Dy to Tm, against 0.5% too large with Y, La or Lu.", "Our PAW files hold the 4f electrons of Tm in the core, as those of a trivalent ion, so its 4f moments and levels are left out unless a method treats that shell by name."]}, "notes": ["Tm is calculated as trivalent, with its 4f electrons held in the core, so their moment and levels are left out. Its PAW file is pslibrary's, regenerated by Quantum ESPRESSO 7.5's atomic code with an added f projector that was set by agreement with VASP.", "Holding 4f in the core leaves false steps in formation energy. Beyond La's own error against measurement, our sesquioxides in plain r²SCAN are bound too weakly by 0.4 eV for each Pr, 0.25 for Nd and 0.1 for Sm, and too strongly by up to 0.1 for Tb to Er and 0.2 for Tm. Gd's and Lu's, with 4f in the valence, are 0.15 and 0.2 too weak on that scale. The steps are smaller in alloys. The energy above competing phases mostly cancels these steps. A frozen 4f shell overstates the lanthanides' contraction. In our r²SCAN tests against measured cells, insulators' volumes were typically 2% too large with Pr or Nd and 1 to 2% too small with Dy to Tm, against 0.5% too large with Y, La or Lu."], "structure": {"cell": {"a": 3.489}, "sites": [["Tm", "1a", 0, 0, 0], ["Zn", "1b", 0.5, 0.5, 0.5]], "relaxed_in": "r²SCAN", "starting_structure": "a measured one from the Crystallography Open Database", "before_relaxation": {"space_group": "Pm-3m", "cell": {"a": 3.514}, "sites": [["Tm", "1a", 0, 0, 0], ["Zn", "1b", 0.5, 0.5, 0.5]]}}, "values": {"volume_Å3_per_atom": 21.23, "density_g_per_cm3": 9.16, "band_gap_eV": 0.0, "magnetic_order_without_4f_moments": "none"}, "measured": ["Measured at an unlisted temperature: a = 3.514 Å (Sov. J. Contemp. Phys. 25, 24, 1990; COD 1539463). The relaxed volume is 2.1% smaller."], "notes_on_the_results": {"notes": ["Relaxed TmZn: space group Pm-3m, 2 atoms in the primitive cell, 21.23 Å³ per atom, 9.16 g/cm³", "Neighbours: Tm has 8 Zn at 3.02 Å and 6 Tm at 3.49 Å. Zn has 8 Tm at 3.02 Å [cube]. The shortest Zn–Zn distance is 3.49 Å.", "Formation energy: −0.411 eV per atom, from hcp Tm (space group P6_3/mmc) and hcp Zn (space group P6_3/mmc).", "Magnetism: no moments. No lower state came from starting with parallel or opposed spins. Tm's 4f moment is left out, since its 4f electrons are held in the core.", "Band gap (r²SCAN): none, so it is a metal. The density of states at the Fermi level, averaged over about 0.1 eV, is 0.74 per eV per atom."]}, "run_times": {"this_calculation": ["The learned potential PET-OMat, first guess at the structure, which DFT may not use (2 atoms): 7 s on 4 vCPUs (Intel Xeon).", "Our DFT code, r²SCAN single point, 13 runs: from 3 s (2 atoms, 1,372 k-points, light settings) to 26 s (4 atoms, 864 k-points, spin-polarised, light settings) on 4 vCPUs (Intel Xeon), summing to 2.4 min.", "Our DFT code, r²SCAN relaxation, 2 runs (2 atoms): 20 s (2,000 k-points, 6 steps) and 22 s (5,324 k-points, 4 steps) on 4 vCPUs (Intel Xeon).", "Our DFT code, r²SCAN single point with band energies (2 atoms, 11×11×11 k-mesh, bands at 176 k-points): 5 s on 4 vCPUs (Intel Xeon).", "Together these used 13 vCPU-minutes."]}}